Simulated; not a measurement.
{"formula": "InNpBr4", "space_group": "C2/c", "property": "refractive index and optical absorption", "method": {"name": "r²SCAN+rVV10 by independent particles, moved to HSE06's gap, without excitons, local fields, phonons or spin–orbit coupling", "program": "dft", "known_error": "We have no test on magnets, and in our tests on 54 other crystals with direct gaps over 1.2 eV, it missed the refractive index measured below the gap by 3% on average."}, "notes": ["In a magnet one shift for all transitions is crude, and those within an ion's own shell, which colour many such crystals, are missing. With Np, spin–orbit coupling could lower the edge by anything from almost nothing to about 1.2 eV, and no value from this spectrum is corrected for that. If p, d or f levels of Np form a band edge, spin–orbit coupling mixes them, which can brighten a weak or forbidden transition, though not one that parity forbids, and can shrink the spread between polarisations. r²SCAN+rVV10 misplaces the f levels of Np, so the transitions from or to them are unreliable.", "Spin–orbit coupling, which is left out, splits a partly filled f shell, and may change the gap and this spectrum markedly.", "The onsets share the error of HSE06's gap. We have no test on such magnets, and in our tests on four magnetic dioxides of actinides HSE06 missed the measured gap by 0.3 eV on average.", "Coordinates of k are in the reciprocal axes of the conventional cell.", "The remaining notes are on the crystal's structure and ground state.", "A partly filled 5f shell has several states in r²SCAN, and a calculation can end in one that is up to 0.1 eV per atom above the lowest, with another gap and another ranking of the magnetic orders.", "The ground state's moments on neptunium are the spins alone, without the orbital moments that spin–orbit coupling brings. The real moments on neptunium, and their order, may be quite different, or they may vanish.", "r²SCAN puts the filled 5f levels of neptunium too high and the empty ones too low, so the real gap may be much wider than r²SCAN's, as it was by 1.5 to 2 eV in our tests of three dioxides.", "r²SCAN+rVV10 can choose the wrong magnetic order, or give one to a crystal that really has none."], "caution": "The crystal's structure or ground state is in some doubt; see the notes after the results.", "structure": {"cell": {"a": 9.806, "b": 15.175, "c": 7.305, "beta": 127.63}, "sites": [["In", "4e", 0, 0.1454, 0.25], ["Np", "4e", 0, 0.5874, 0.25], ["Br", "8f", 0.1633, 0.2806, 0.6721], ["Br", "8f", 0.2307, 0.4659, 0.2332]], "relaxed_in": "r²SCAN+rVV10", "starting_structure": "a calculated one from the Alexandria database"}, "values": {"refractive_index_at_long_wavelengths": 1.97, "electronic_permittivity": 3.86, "refractive_index_at_589_nm": 2.03, "refractive_index_at_589_nm_by_polarisation": {"along b": 2.0, "at 61° from a": 2.01, "at 23° from c": 2.08}, "birefringence_at_long_wavelengths": 0.062, "birefringence_at_589_nm": 0.076, "abbe_number": 20, "onset_of_direct_absorption_at_1_per_μm_eV": 3.35, "onset_above_band_gap_eV": 0.13, "onset_of_direct_absorption_at_10_per_μm_eV": 4.18, "direct_absorption_at_589_nm_per_μm": 0, "efficiency_of_an_ideal_solar_cell_0.5_μm_thick_by_direct_absorption_percent": 1.7}, "ground_state": {"method": "r²SCAN+rVV10", "program": "dft", "energy_above_hull_meV_per_atom": 76, "magnetic_order": "ferromagnetic", "kind_of_order_is_decided_in_this_method": false}, "notes_on_the_results": {"notes": ["Every transition is moved up by 1.57 eV, which makes the least direct gap 3.30 eV, as in HSE06. The band gap in HSE06 is 3.22 eV, and without phonons nothing is absorbed between the two.", "The transition across r²SCAN+rVV10's least direct gap, at a point near k = (0.3, 0.07, 0.09), is forbidden or nearly so: its Kane energy 2|p|²/m is under 0.01 eV. The first transition at that point whose mean Kane energy is 1 eV or more lies 2.24 eV higher.", "Some polarisation reaches 1 per μm at 3.33 eV, and at 3.51 eV all of them do, a spread of 0.18 eV. The first polarisation lies at 8° from c and the last nearly perpendicular to the bc plane, 88° apart.", "Up to 10 eV, the mean ε₂, smoothed by 0.1 eV, has peaks of 0.33 at 3.7 eV, 4.3 at 6.0 eV and 5.9 at 7.4 eV.", "The remaining notes are on the crystal's structure and ground state.", "The magnetic order is undecided, since the lowest states are too close to rank with confidence.", "The gap depends on the order: in r²SCAN+rVV10 and on the same k-points, another state, with opposed spins and no net moment, has a gap that is 0.10 eV wider."]}, "run_times": {"this_property": ["HSE06 single point with band energies (12 atoms, 3×3×3 k-mesh, bands at 6 k-points, spin-polarised): 13 min on 16 vCPUs (Intel Xeon).", "HSE06 single point with band energies (12 atoms, 3×3×3 k-mesh, bands at 6 k-points, spin-polarised): 8.1 min on 32 vCPUs (Intel Xeon).", "PBEsol+U single point, 3 runs (12 atoms, 6 k-points, spin-polarised): 15 to 99 s each on 4 vCPUs (Intel Xeon), summing to 3.1 min.", "PBEsol+U search for the lowest filling of the orbitals (12 atoms, 6 k-points, spin-polarised, light settings): 2.6 min on 4 vCPUs (Intel Xeon).", "r²SCAN+rVV10 single point with independent-particle optics, 2 runs (12 atoms, 96 k-points, spin-polarised): 2.1 min (1 k-point for the optics, 49 empty bands) and 9.3 min (98 empty bands, k·p interpolation between the k-points) on 16 vCPUs (Intel Xeon).", "Together these used 11 vCPU-hours."]}}